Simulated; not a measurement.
{"formula": "Cd2TeSe", "space_group": "I-42d", "property": "point defect", "of": {"defect": "F on Te's site"}, "method": {"name": "DD-RSH-CAM supercell at one k-point, with the atoms held where r²SCAN+rVV10 left them after a search in PBEsol, and corrected for its size", "program": "VASP 6.6.1, with our DFT code for the band gap and the permittivities, and pydefect 0.10.1 for the correction", "known_error": "Seventeen donors' levels were 0.19 eV from measured ones on average, but the six deeper than 0.1 eV were 0.4 off and the worst 1.7."}, "notes": ["Charges from +1 to −1 were calculated, in a supercell of 48 atoms whose images lie 11.8 Å apart. There, at one mean-value k-point, away from Γ, VASP relaxed nine defect structures with PBEsol, and then, with r²SCAN+rVV10, the best at each charge that the defect held. A relaxation stops, often at its first step in the second functional, once it is predicted to gain under 4 meV more in the first or 8 meV in the second, and that gain is counted. One that runs out of steps may have up to 50 meV left. The size correction (after Kumagai and Oba) uses a static permittivity of 10.3.", "Only the nearest neighbours are listed, so longer bonds may be left out.", "The remaining notes are on the crystal's structure and ground state.", "Without spin–orbit coupling, a narrow gap in r²SCAN+rVV10 of a compound of Sb, Te, Hg or Tl can be too wide as well as too narrow.", "With spin–orbit coupling a gap in r²SCAN+rVV10 is usually too narrow, so it needn't be nearer the real one than the gap without."], "values": {"host_band_gap_eV": 1.88, "stable_charges": [1, -1], "transition_levels": [{"charges": "+1/-1", "above_valence_band_eV": 1.74, "below_conduction_band_eV": 0.14}]}, "structure": {"cell": {"a": 6.308, "c": 12.609}, "sites": [["Cd", "8d", 0.2721, 0.25, 0.125], ["Te", "4a", 0, 0, 0], ["Se", "4b", 0, 0, 0.5]], "relaxed_in": "r²SCAN+rVV10", "starting_structure": "a calculated one from the Alexandria database"}, "ground_state": {"method": "r²SCAN+rVV10", "program": "our DFT code", "energy_above_hull_meV_per_atom": 7, "magnetic_order": "none"}, "notes_on_the_results": {"notes": ["VASP then ran DD-RSH-CAM on three of the defect's structures and on the perfect cell, with the atoms held. Those are the states that were stable in r²SCAN or might become so, and the hybrid hasn't tested any other charge. The valence-band top is the perfect cell's highest level, moved by r²SCAN's step from its k-point to the true top, and the gap of 1.9 eV is DD-RSH-CAM's by our DFT code. These values leave out spin–orbit coupling, which narrows the ground state's gap by 0.19 eV. DD-RSH-CAM's share of exact exchange falls from 100% at short range to 14% at long range, which is the inverse of the crystal's electronic permittivity, and is half way between at 0.4 Å.", "As the Fermi level rises through the gap, the defect's charge goes from +1 to −1. (+1/−1) lies 1.74 eV above the valence-band top and 0.14 eV below the conduction-band bottom. It takes more than one electron at once (negative U), and there the charge 0 lies 0.13 eV higher by a hydrogen-like estimate.", "Counting from the valence-band top, the study from r²SCAN+rVV10's energies, in HSE06's gap of 1.5 eV, has (+1/−1) at 1.29 eV. That puts (+1/−1) 0.18 eV below HSE06's conduction-band bottom.", "At a charge of +1, it has 3 Cd at 2.30 to 2.74 Å, where Te had 4 Cd at 2.81 Å (of which 1 Cd is now 4.09 Å away), and lies 0.7 Å off the site. At a charge of −1, it has 3 Cd at 2.22 to 2.86 Å, where Te had 4 Cd at 2.81 Å (of which 1 Cd is now 3.15 Å away), and lies 1.2 Å off the site, and 2 Cd atoms have moved 0.8 to 1.0 Å towards the defect's site."]}, "run_times": {"this_property": ["Our DFT code, r²SCAN DFPT permittivity and Born charges with their ground state (8 atoms, 5×5×5 k-mesh, 7×7×7 k-mesh for the density and further k-points of its own for the field's response): 1.8 min on 16 vCPUs (AMD EPYC).", "Our DFT code, RPA@r²SCAN dielectric matrix at one q-point with its ground state (8 atoms, 4 k-points, 1,046 empty bands, 150 eV screening cutoff): 41 s on 16 vCPUs (Intel Xeon).", "Our DFT code, DD-RSH-CAM single point (8 atoms, 75 k-points): 79 s on 16 vCPUs (Intel Xeon).", "Our DFT code, r²SCAN single point, 2 runs (8 atoms): 8 s (36 k-points) and 12 s (147 k-points) on 4 vCPUs (AMD EPYC).", "Our DFT code, r²SCAN single point with band energies, 3 runs (8 atoms): from 8 s (75 k-points, bands at 4 k-points) to 13 s (36 k-points, bands at 39 k-points) on 4 vCPUs (AMD EPYC), summing to 30 s.", "Our DFT code, HSE06 single point (8 atoms, 75 k-points): 37 s on 16 vCPUs (AMD EPYC).", "Our DFT code, r²SCAN DFPT Γ-point phonons, permittivity and Born charges with their ground state (8 atoms, 5×5×5 k-mesh, 7×7×7 k-mesh for the density and further k-points of its own for the field's response): 2.1 min on 16 vCPUs (AMD EPYC).", "pydefect, finite-size charge corrections, 10 runs: 2 to 3 s each on 4 vCPUs, summing to 21 s.", "Its runs, timed or not, include those on the perfect crystal, and the semilocal search for the defect's structures."]}}